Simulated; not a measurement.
{"formula": "SrZnAs2", "space_group": "I4/mmm", "property": "orbital make-up of the electronic states", "method": {"name": "r²SCAN, with Löwdin's projections of the states", "program": "our DFT code", "known_error": "In our tests on 61 crystals, our DFT code and VASP agreed within 0.05 eV on a centre and 1 point on a share nine times in ten, but another choice of orbitals often changes a share by 10 to 60% of itself, and typically moves a centre by 0.1 eV, or by 0.3 for an early metal's d and 0.7 for a metal's p."}, "notes": ["Our DFT code projects the states on free atoms' orbitals, made orthogonal by Löwdin's method, and our own script averages over energy, so counts and shares are approximate.", "A shell's centre is the mean energy of the middle 80% of its filled states, over all its element's atoms, and its marks are the means around their 10% and 90% points. Its count includes its share of the bonds, so a formally empty shell has one too.", "In our tests against measurement (in arXiv:1505.05245 and arXiv:2007.11150), r²SCAN put the d states of Zn and Cd 1.6 to 3.2 eV too high.", "Energies are from the Fermi level, and states are counted down to −17 eV. A shell may have gaps between its marks, so its centre is a mean and needn't be a level. Weight in a distant band can pull a mark far out, and the centre too.", "Densities of states are of both spins, and are converged to about 5%, except beside narrow peaks and in dips. Those at the Fermi level are averaged over about 0.1 eV, so beside a steep edge they take in its tail.", "The rest of the states lies in shells that aren't named, such as most elements' outer s, or in no orbital, as between the atoms. Most metals' empty p shells aren't projected on, so their neighbours' counts and shares take in part of that weight.", "The empty d shell of Sr is projected on for the shares, and not for the counts.", "The d shell of Sr is wide enough to take in part of the neighbours' states, so its weight at the Fermi level can be too high."], "caution": "The crystal's structure or ground state is in some doubt; see the notes after the results.", "values": {"filled_shells": {"Zn 3d": {"electrons_per_atom": 10.0, "centre_eV": -7.84, "lower_mark_eV": -8.2, "upper_mark_eV": -7.5}, "As 4s": {"electrons_per_atom": 1.8, "centre_eV": -10.7, "lower_mark_eV": -12.2, "upper_mark_eV": -6.2}, "As 4p": {"electrons_per_atom": 4.3, "centre_eV": -2.68, "lower_mark_eV": -5.8, "upper_mark_eV": -0.9}}, "states_at_the_fermi_level_per_eV_per_atom": 0.18, "mean_states_per_eV_per_atom_in_ranges_from_the_fermi_level": {"−1.5 to 0 eV": 0.38, "−0.3 to 0 eV": 0.18, "0 to 0.3 eV": 0.088, "0 to 1.5 eV": 0.11}, "shares_at_the_fermi_level_percent": {"As 4p": 64, "Sr 4d": 30, "As 4s": 2, "the rest": 3}, "states_at_the_fermi_level_per_eV_per_atom_of_its_element": {"Sr 4d": 0.22, "Zn 3d": 0.001, "As 4s": 0.009, "As 4p": 0.23}}, "structure": {"cell": {"a": 4.044, "c": 22.342}, "sites": [["Sr", "4e", 0, 0, 0.1104], ["Zn", "4d", 0, 0.5, 0.25], ["As", "4c", 0, 0.5, 0], ["As", "4e", 0, 0, 0.3197]], "relaxed_in": "r²SCAN", "starting_structure": "a calculated one from the Alexandria database"}, "ground_state": {"method": "r²SCAN", "program": "our DFT code", "energy_above_hull_meV_per_atom": 54, "magnetic_order": "none"}, "notes_on_the_results": {"notes": ["Within 1.5 eV of the Fermi level the density of states, per eV and atom and averaged over about 0.1 eV, is highest (0.70) at −1.35 eV. Within 1.5 eV of the Fermi level it is lowest (0.082) at +0.15 eV.", "The remaining notes are on the crystal's structure and ground state.", "Another structure of this formula, one built by analogy in space group Pnma, lies 31 meV per atom below the crystal."]}, "run_times": {"this_property": ["Our DFT code, r²SCAN single point with density of states, 2 runs (8 atoms, 9×9×9 k-mesh, 17×17×17 k-mesh for the density of states): 26 to 30 s each on 16 vCPUs (AMD EPYC).", "Of these, the runs added for the analysis of the shells (methods run: r²SCAN) used 6.9 vCPU-minutes.", "Of these, the runs added for the analysis of the Fermi level (methods run: r²SCAN) used 8.0 vCPU-minutes.", "A calculation may also rest on runs that weren't added for it."]}}